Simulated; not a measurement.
{"formula": "CaSe", "space_group": "Fm-3m", "property": "the band gap as a Kohn–Sham gap plus an explicit derivative discontinuity", "method": {"name": "the GLLB-SC potential, starting from the crystal as relaxed in r²SCAN+rVV10", "program": "GPAW 26.7.0", "run_in": "GLLB-SC", "in_general": "Kuisma and colleagues' potential (2010) models exact exchange, and jumps when an electron is added. It runs self-consistently on the ground state's structure, in any antiferromagnetic order, without spin–orbit coupling. Against measured gaps (Tran and Blaha's list, 2017), at measured cells, ours err by 0.35 eV without bias for 29 common s–p semiconductors. They average 0.8 eV too high for 19 wide-gap insulators, and 0.9 too low for four copper(I) compounds. GPAW gives the levels and the discontinuity, and our own scripts find the band edges. Any check in JDFTx uses pseudopotentials from an atomic solver of our own, since it can't read GPAW's files."}, "values": {"band_gap_in_GLLB-SC_in_eV": 4.07, "excess_of_the_least_direct_gap_over_the_band_gap_in_GLLB-SC_in_eV": 0.89}, "structure": {"cell": {"a": 5.909}, "sites": [["Ca", "4a", 0, 0, 0], ["Se", "4b", 0.5, 0.5, 0.5]], "relaxed_in": "r²SCAN+rVV10", "starting_structure": "a measured one from the Crystallography Open Database"}, "notes_on_the_results": {"notes": ["Band gap in GLLB-SC, by GPAW, on the structure that r²SCAN+rVV10 gave: 4.07 eV, indirect, from Γ to X. The least direct gap is 4.96 eV, at X.", "The Kohn–Sham levels lie 2.80 eV apart, and the derivative discontinuity raises the empty ones by 1.27 eV.", "Band gap in r²SCAN+rVV10 itself, by our DFT code in the ground state: 2.45 eV, indirect, from Γ to X."]}, "run_times": {"this_calculation": ["GPAW, GLLB-SC ground state and band-edge search (2 atoms, 6×6×6 k-mesh): 14 s on 16 vCPUs (AMD EPYC)."]}}